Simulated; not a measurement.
{"formula": "LaScMnGe2", "space_group": "I-4m2", "property": "altermagnetism and spin splitting", "method": {"name": "r²SCAN", "program": "dft", "known_error": "Its classing of a given order agreed with a second analysis for all 137 antiferromagnets in our tests, so it is as sure as the calculated order and structure."}, "notes": ["The remaining notes are on the crystal's structure and ground state.", "r²SCAN can give a metal moments that are too large, or that the real one lacks, and can choose the wrong order."], "structure": {"cell": {"a": 4.31, "c": 11.728}, "sites": [["La", "2a", 0, 0, 0], ["Sc", "2c", 0, 0.5, 0.25], ["Mn", "2d", 0, 0.5, 0.75], ["Ge", "4e", 0, 0, 0.3886]], "relaxed_in": "r²SCAN", "starting_structure": "a calculated one from the Alexandria database"}, "values": {"is_altermagnet": false, "largest_spin_moment_within_a_sphere_μB": 3.99}, "ground_state": {"method": "r²SCAN", "program": "dft", "energy_above_hull_meV_per_atom": 33, "magnetic_order": "antiferromagnetic"}, "notes_on_the_results": {"notes": ["In the calculated order, spins are parallel out to 6.10 Å, and opposed in all of the Mn–Mn pairs at 6.61 Å and in none at 8.62 Å. The real crystal's pattern can be another.", "It isn't an altermagnet, since a translation takes one spin's atoms to the other's, which makes the two spins' bands the same at every k-point. None of the orders that were searched is one."]}}